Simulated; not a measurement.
{"formula": "BaPt", "space_group": "P6_3/mmc", "property": "Bader charges", "method": {"name": "r²SCAN, with Bader's analysis of the density", "program": "our DFT code", "known_error": "In our tests on over 100 crystals, our DFT code's and VASP's mean charges of an element differed by 0.01 e in the median, and by about 0.3 e at most, in perchlorates, where our DFT code's match a calculation with all the electrons."}, "notes": ["A Bader charge is not an oxidation state: in a salt it's usually smaller, and in an alloy it also counts how the atoms share the space.", "Our own script averages the atoms' charges, and gives any maximum of the density on a bond between two like atoms of a non-metal or metalloid to those atoms.", "Electrons between the atoms, as in an electride, count as an atom's unless the density has a maximum there.", "The values leave out spin–orbit coupling."], "caution": "The crystal's structure or ground state is in some doubt; see the notes after the results.", "values": {"mean_charges_e": {"Ba": 1.21, "Pt": -1.21}, "mean_basin_volumes_Å3": {"Ba": 28.4, "Pt": 32.6}}, "structure": {"cell": {"a": 5.082, "c": 5.452}, "sites": [["Ba", "2c", "1/3", "2/3", 0.25], ["Pt", "2a", 0, 0, 0]], "relaxed_in": "r²SCAN", "starting_structure": "a measured one from the Crystallography Open Database"}, "ground_state": {"method": "r²SCAN", "program": "our DFT code", "energy_above_hull_meV_per_atom": 0, "magnetic_order": "none"}, "notes_on_the_results": {"notes": ["The remaining notes are on the crystal's structure and ground state.", "Learned potentials relaxed some other structures of this formula and put them higher, and DFT didn't calculate them, so one may still be lower."]}, "run_times": {"this_property": ["Our DFT code, r²SCAN single point with Bader charges (4 atoms, 2,028 k-points): 23 s on 4 vCPUs (AMD EPYC)."]}}